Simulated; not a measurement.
{"formula": "CoGa2GeO6", "space_group": "C2/c", "property": "orbital make-up of the electronic states", "method": {"name": "r²SCAN+U (U = 2.3 eV on Co), with Löwdin's projections of the states", "program": "our DFT code", "known_error": "In our tests on eleven compounds of Cr to Ni, VASP's U, which acts on other orbitals than our DFT code's, gave the d states 1 to 9 points more of the valence edge, in one made the lowest empty state another band's, and moved the d states' centre up by up to 0.4 eV and the anion's p down by up to 0.6 in the five where those were compared, while another choice of orbitals often changes a share by 10 to 60% of itself."}, "notes": ["Our DFT code projects the states on free atoms' orbitals, made orthogonal by Löwdin's method, and our own script averages over energy, so counts and shares are approximate.", "A shell's centre is the mean energy of the middle 80% of its filled states, over all its element's atoms, and its marks are the means around their 10% and 90% points. Its count includes its share of the bonds, so a formally empty shell has one too.", "What a shell has below the lowest energy that is counted, as in the 2s bands of N, O and F, is left out, so its count can be short.", "Energies are from the valence-band top, and states are counted down to −12 eV, or −17 for Ga 4s and Ge 4s. A shell may have gaps between its marks, so its centre is a mean and needn't be a level. Weight in a distant band can pull a mark far out, and the centre too.", "The U lowers the filled states of the shell that it acts on and raises the empty ones, so these figures depend on its size.", "The shares of the highest filled and the lowest empty state are means over any states that are degenerate with them. Those within 0.3 eV can differ, since a flatter band nearby can outweigh that state.", "The remaining notes are on the crystal's structure and ground state.", "In our tests on oxides, the gap in r²SCAN with a U missed measured ones by 0.5 eV on average, and was about as often too wide as too narrow.", "r²SCAN+U can choose the wrong magnetic order, or give one to a crystal that really has none."], "caution": "Some of these results are doubtful; see the notes after them.", "values": {"filled_shells": {"Co 3d": {"electrons_per_atom": 7.2, "centre_eV": -2.49, "lower_mark_eV": -5.3, "upper_mark_eV": -0.3}, "Ga 4s": {"electrons_per_atom": 0.5, "centre_eV": -6.99, "lower_mark_eV": -8.8, "upper_mark_eV": -4.3}, "Ga 4p": {"electrons_per_atom": 0.8, "centre_eV": -4.84, "lower_mark_eV": -7.0, "upper_mark_eV": -2.8}, "Ge 4s": {"electrons_per_atom": 0.6, "centre_eV": -8.74, "lower_mark_eV": -10.2, "upper_mark_eV": -6.0}, "Ge 4p": {"electrons_per_atom": 0.9, "centre_eV": -5.75, "lower_mark_eV": -7.4, "upper_mark_eV": -3.6}, "O 2p": {"electrons_per_atom": 5.0, "centre_eV": -3.78, "lower_mark_eV": -7.0, "upper_mark_eV": -1.5}}, "shares_within_0.3_eV_of_the_valence_band_top_percent": {"Co 3d": 77, "O 2p": 21, "the rest": 1}, "shares_within_0.3_eV_of_the_conduction_band_bottom_percent": {"Ga 4s": 32, "Ge 4s": 14, "O 2p": 9, "Ga 4p": 2, "Co 3d": 1, "Ge 4p": 1, "the rest": 41}, "shares_of_the_highest_filled_state_percent": {"Co 3d": 76, "O 2p": 23, "the rest": 1}, "shares_of_the_lowest_empty_state_percent": {"Ga 4s": 35, "Ge 4s": 14, "O 2p": 5, "Co 3d": 1, "the rest": 44}}, "structure": {"cell": {"a": 9.339, "b": 8.837, "c": 5.157, "beta": 97.81}, "sites": [["Co", "4e", 0, 0.0871, 0.25], ["Ga", "8f", 0.1865, 0.4028, 0.2951], ["Ge", "4e", 0, 0.7348, 0.25], ["O", "8f", 0.1044, 0.2555, 0.0805], ["O", "8f", 0.1147, 0.1035, 0.6321], ["O", "8f", 0.129, 0.4136, 0.63]], "relaxed_in": "r²SCAN+U (U = 2.3 eV on Co)", "starting_structure": "a calculated one from the Alexandria database"}, "ground_state": {"method": "r²SCAN+U", "program": "our DFT code", "energy_above_hull_meV_per_atom": 35, "magnetic_order": "antiferromagnetic"}, "notes_on_the_results": {"notes": ["The rest of the states lies in shells that aren't named, such as most elements' outer s, or in no orbital, as between the atoms. At the conduction-band bottom it is so large that the named shells are a poor description. Most metals' empty p shells aren't projected on, so their neighbours' counts and shares take in part of that weight.", "The remaining notes are on the crystal's structure and ground state.", "The electrons with a U may settle in several states, and this is the lowest that a search found in this cell."]}, "run_times": {"this_property": ["Our DFT code, r²SCAN+U single point with density of states (40 atoms, 45 k-points, 462-point k-mesh for the density of states, spin-polarised): 8.0 min on 16 vCPUs (AMD EPYC)."]}}